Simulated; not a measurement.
{"formula": "Nb3SeBr7", "space_group": "P3m1", "property": "lattice thermal conductivity", "of": {"temperature_K": 600}, "method": {"name": "the phonons' Boltzmann equation with three-phonon, four-phonon and isotope scattering, and wave-like tunnelling between branches, on forces from r²SCAN+rVV10", "program": "The DFT code, phono3py 4.13 and FourPhonon 1.3, with our own scripts for the force constants", "known_error": "In our test of r²SCAN+rVV10 near 300 K on 14 crystals of layers or chains, and none of molecules, it was typically a factor of 1.4 from the measured value, and mostly too high."}, "notes": ["The crystal is taken as perfectly ordered, and any mixing of its elements on one kind of site, as in a solid solution, would usually lower the conductivity, and greatly if their masses differ widely.", "The conductivity is a mean over directions, for the perfect lattice as it is at 0 K, whether or not that survives to this temperature.", "The force constants were fitted to the forces in 128 randomly displaced supercells, with Born charges found by perturbation theory with r²SCAN.", "Across weak bonds the value is the least sure: in three layered crystals, other random supercells moved it by 11 to 24%, and the ratio of the best direction to the worst by up to 37%.", "The strongest bonds set the cubic forces' share, which says little of a loosely held atom.", "The carriers' medians are weighted by the heat that each mode carries, and that of the free path needn't be the product of the other two. These medians follow whichever modes still carry the heat, so more scattering can raise them.", "The carriers' speed along a direction is only its part that way, and the figures that name no direction are of the mean.", "Branches are counted from the lowest at each wavevector.", "The phonons' mesh has 891 wavevectors, and a listed mode's share of the heat is that of all its equivalent wavevectors together. The modes nearest Γ also stand for the longer waves that the mesh misses, so their shares, and those of the lowest frequencies, depend on the mesh.", "Tunnelling between branches is in the conductivity, and is left out of the shares of the heat and of the medians.", "An element's sites are numbered in the order in which the structure lists them.", "Wavevectors q are in the reciprocal axes of the conventional cell."], "caution": "The crystal's structure or ground state is in some doubt; see the notes after the results.", "structure": {"cell": {"a": 7.137, "c": 6.431}, "sites": [["Nb", "3d", 0.1356, 0.8644, 0], ["Se", "1a", 0, 0, 0.2918], ["Br", "1b", "1/3", "2/3", 0.7791], ["Br", "3d", 0.5013, 0.4987, 0.2234], ["Br", "3d", 0.8308, 0.1692, 0.738]], "relaxed_in": "r²SCAN+rVV10", "starting_structure": "a calculated one, made by putting other elements into a structure from the Materials Project or the Crystallography Open Database and relaxing it with the learned potential PET-OMat"}, "values": {"conductivity_W_per_m_K": 2.0, "conductivity_by_axis_W_per_m_K": {"a": 2.7, "b": 2.7, "c": 0.53}, "isotopically_pure_conductivity_W_per_m_K": 2.0, "conductivity_in_100_nm_grains_W_per_m_K": 1.5, "conductivity_by_axis_within_one_100_nm_grain_W_per_m_K": {"a": 2.0, "b": 2.0, "c": 0.41}, "frequency_below_which_heat_is_carried_in_100_nm_grains_cm-1": {"50%": 43, "90%": 85}, "percent_of_heat_by_the_lowest_three_branches_in_100_nm_grains": 85, "lattice_thermal_diffusivity_mm2_per_s": 1.2, "isochoric_heat_capacity_MJ_per_m3_K": 1.58, "heat_carriers": {"median_free_path_nm": 25, "median_speed_km_per_s": 2.2, "median_lifetime_ps": 8.8, "percent_of_heat_capacity_that_carries_half_the_heat": 1.3}, "heat_carriers_along_the_best_direction": {"median_speed_km_per_s": 1.9, "median_lifetime_ps": 8.6, "percent_of_heat_capacity_that_carries_half_the_heat": 0.79}, "heat_carriers_along_the_worst_direction": {"median_speed_km_per_s": 1.2, "median_lifetime_ps": 14, "percent_of_heat_capacity_that_carries_half_the_heat": 0.3}, "frequency_below_which_heat_is_carried_cm-1": {"50%": 37, "90%": 77}, "percent_of_heat_by_frequency_cm-1": {"0 to 20": 14, "20 to 40": 39, "40 to 60": 31, "60 to 80": 7, "80 to 100": 4, "100 to 120": 1, "over 120": 5}, "percent_of_heat_by_branch": {"1": 26, "2": 29, "3": 33, "4": 1, "5": 1, "6": 3, "7 to 33": 7}, "modes_that_carry_the_most_heat": [{"branch": 3, "at": "q = (1/9, 0, 0)", "equivalent_wavevectors": 6, "frequency_cm-1": 26, "speed_km_per_s": 4.3, "lifetime_ps": 22, "percent_of_heat": 4.1}, {"branch": 3, "at": "q = (0, 1/9, 1/11)", "equivalent_wavevectors": 6, "frequency_cm-1": 27, "speed_km_per_s": 4.2, "lifetime_ps": 24, "percent_of_heat": 3.5}, {"branch": 2, "at": "q = (1/9, 0, 0)", "equivalent_wavevectors": 6, "frequency_cm-1": 16, "speed_km_per_s": 2.6, "lifetime_ps": 44, "percent_of_heat": 3.0}, {"branch": 3, "at": "q = (1/9, 0, 1/11)", "equivalent_wavevectors": 6, "frequency_cm-1": 27, "speed_km_per_s": 4.1, "lifetime_ps": 20, "percent_of_heat": 3.0}, {"branch": 2, "at": "q = (1/9, 0, 1/11)", "equivalent_wavevectors": 6, "frequency_cm-1": 16, "speed_km_per_s": 2.4, "lifetime_ps": 39, "percent_of_heat": 2.0}, {"branch": 3, "at": "q = (1/9, 1/9, 1/11)", "equivalent_wavevectors": 12, "frequency_cm-1": 44, "speed_km_per_s": 3.8, "lifetime_ps": 9.1, "percent_of_heat": 1.8}, {"branch": 2, "at": "q = (0, 1/9, 1/11)", "equivalent_wavevectors": 6, "frequency_cm-1": 17, "speed_km_per_s": 2.5, "lifetime_ps": 31, "percent_of_heat": 1.6}, {"branch": 3, "at": "q = (0, 1/9, 2/11)", "equivalent_wavevectors": 6, "frequency_cm-1": 29, "speed_km_per_s": 3.5, "lifetime_ps": 19, "percent_of_heat": 1.6}], "heat_capacity_weighted_anharmonic_linewidth_percent_of_frequency": 2.1, "cubic_forces_at_classical_thermal_displacements_percent_of_harmonic": 22, "four_phonon_percent_of_heat_carrying_phonons_scattering": 8, "tunnelling_percent_of_conductivity": 6}, "ground_state": {"method": "r²SCAN+rVV10", "program": "dft", "energy_above_hull_meV_per_atom": 0, "magnetic_order": "none"}, "notes_on_the_results": {"notes": ["The conductivity would be 9% higher without four-phonon scattering, and 4% lower in the relaxation-time approximation.", "Our own correction for the longest sound waves, which phono3py's mesh samples poorly, gives 9% of the conductivity.", "The grains' walls are taken to scatter every phonon. The conductivity in grains includes 0.12 W/(m K) of tunnelling, which was calculated again with the walls' scattering added to the modes' widths. The values by axis within one grain include tunnelling.", "Tunnelling isn't calculated again for the mean values without four-phonon scattering and with one isotope of each element, but is held at 0.12 W/(m K).", "By the fitted force constants, the lowest optical mode at Γ is 71 cm⁻¹, with 99% of its kinetic energy on Br (73% on Br2 and 25% on Br3); and the lowest mode of the waves that double the cell, at A, is 20 cm⁻¹, moving the atoms mostly perpendicular to c, with 60% of its kinetic energy on Br (28% on Br2 and 23% on Br3) and 32% on Nb. Under 40 cm⁻¹ the fit can be off by tens of cm⁻¹, and can hide a weak instability. A mode can be low because its atoms are heavy, so these shares needn't show which atom is held most loosely.", "A separate calculation of its harmonic spectrum, by frozen waves, found no imaginary mode at its own wavevectors.", "The remaining notes are on the crystal's structure and ground state.", "At its size, the gap in r²SCAN+rVV10 is typically 20 to 40% too narrow, by our tests, and can be under half the real one."]}, "run_times": {"this_property": ["Drawing of randomly displaced supercells: 2 s on 4 vCPUs (AMD EPYC).", "r²SCAN+rVV10 single point, 132 runs: from 7 s (44 atoms, 6 k-points) to 37 s (55 atoms, 9 k-points) on 16 vCPUs (Intel Xeon), summing to 34 min.", "r²SCAN DFPT permittivity and Born charges with their ground state (11 atoms, 5×5×5 k-mesh, further k-points of its own for the field's response): 18 s on 16 vCPUs (Intel Xeon).", "phono3py and FourPhonon, phonon Boltzmann transport with three-phonon scattering and randomly sampled four-phonon processes, after a fit of force constants to given forces (11 atoms, 891 three-phonon q-points): 4.9 min on 16 vCPUs (AMD EPYC).", "Together these used 10 vCPU-hours."]}}